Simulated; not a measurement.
{"material": "amorphous Al₀.₉Ta₀.₁O₁.₆ on InGaSb₂", "family": "amorphous insulators on silicon, germanium and other cubic channels", "design": {"channel": "InGaSb2", "host": "Al", "guest": "Ta", "share": 0.1, "nitrogen": 0}, "what": "one cell of amorphous Al₀.₉Ta₀.₁O₁.₆", "formula": "Al41Ta5O74", "method": "Quenched from the melt with the learned potential PET-MAD, which also gave the vibrations, and relaxed with its cell in r²SCAN (our DFT code). The gap with vibrations is from one snapshot, so its difference from the gap at rest is noisy. A gap is at Γ. It passes over one filled level for every 20 anions, and up to as many empty ones that are spread over fewer than ten atoms. The number of empty levels that are passed over is 2 in r²SCAN, 0 in HSE06, and in dielectric-dependent PBE0 0 at rest and 2 in the snapshot. So those four gaps may not all end on the same level. With no empty level passed over in each, and the same filled ones, the gaps would be 4.40, 5.54, 7.31 and 6.75 eV. Our DFT code is version 0.2.0, and VASP is version 6.6.1, in our patched build r10. PET-MAD gives forces in two ways, as the gradient of its energy and by a quicker direct prediction, which needn't agree with it. This cell was quenched with the gradient, and the glasses in the method's own check against measurements with the direct forces. The optical permittivity is from r²SCAN in VASP.", "check_against_measurements": {"summary": "This method failed its check, against internal photoemission from one group on 12 channels and photoemission from seven groups on silicon. Between channels, a change in the insulator's conduction edge over the channel's valence edge was 0.68 eV off (root mean square), where 0.5 was allowed and predicting no change gives 0.70. A change of insulator was 0.69 eV off for electrons, against 0.64, and 0.87 for holes, against 0.92. Without silica, both were about twice as far off as predicting no change. Against internal photoemission, the conduction edges of insulators other than silica lay 0.5 eV too low on silicon, on average, and 0.5 eV too high on germanium. Barriers for holes were 0.7 eV too high on average, and Al₂O₃'s and HfO₂'s on silicon 0.9 to 2.3 eV too high. Nine of the alloy channels weren't compared, SiGe among them. The channel's gap, which the barrier for electrons subtracts, is unchecked, as are the density, the permittivity and the bonds.", "properties": {}}, "caveats": ["By our own rule, a cell is partly crystallised if its cations' strongest Bragg peak is over half a perfect crystal's. Glassy ones have 0.15 to 0.4 of it, and some lie between.", "The hybrid's gaps of these glasses can miss those of real films by about 2 eV either way. Silica's is 9.9 eV against a measured 8.9 (Afanas'ev and Stesmans, 2000)."], "quench_ps": 14.4, "partly_crystallised": false, "density_g_cm3": 3.688, "optical_permittivity_zz": 2.837, "gap_ev": {"r2scan": 4.614, "hse06": 5.536, "dielectric_dependent_pbe0": 7.309, "dielectric_dependent_pbe0_with_vibrations": 7.23}, "cations": {"Al": {"anions_around": 4.39, "median_bond_angstrom": 1.797}, "Ta": {"anions_around": 5.8, "median_bond_angstrom": 1.92}}, "largest_force_left_ev_angstrom": 0.052, "structure_from_learned_potential": {"lattice_angstrom": [[11.256, 0.0, 0.0], [0.0, 11.256, 0.0], [0.0, 0.0, 11.256]], "sites_fractional": [["O", 0.1133, 0.951, 0.6226], ["Al", 0.5066, 0.7206, 0.4264], ["O", 0.3491, 0.1813, 0.6327], ["O", 0.4512, 0.5911, 0.9059], ["Al", 0.6104, 0.604, 0.899], ["O", 0.8911, 0.2624, 0.8283], ["Al", 0.8183, 0.1827, 0.9339], ["O", 0.1077, 0.5555, 0.5574], ["O", 0.5549, 0.8257, 0.5347], ["Al", 0.8584, 0.6889, 0.3262], ["O", 0.2976, 0.9789, 0.4627], ["O", 0.3461, 0.9639, 0.199], ["O", 0.5325, 0.5809, 0.4832], ["Ta", 0.5785, 0.4224, 0.4683], ["O", 0.1661, 0.0494, 0.0233], ["O", 0.0463, 0.7954, 0.0289], ["O", 0.0473, 0.9345, 0.844], ["O", 0.5011, 0.3351, 0.5761], ["Al", 0.7506, 0.4387, 0.0102], ["Al", 0.7956, 0.2739, 0.2831], ["O", 0.1418, 0.1459, 0.4568], ["O", 0.9292, 0.2592, 0.5896], ["O", 0.7715, 0.5644, 0.2788], ["O", 0.2444, 0.507, 0.0406], ["O", 0.2809, 0.3172, 0.8619], ["Al", 0.4056, 0.522, 0.0398], ["Al", 0.3697, 0.6833, 0.8092], ["O", 0.8719, 0.564, 0.0426], ["Al", 0.1961, 0.239, 0.3233], ["Al", 0.1708, 0.4415, 0.1707], ["O", 0.6238, 0.6413, 0.7326], ["Al", 0.1571, 0.0088, 0.7633], ["O", 0.7173, 0.4893, 0.8614], ["Al", 0.8487, 0.9203, 0.4763], ["Al", 0.6405, 0.6238, 0.1873], ["O", 0.6925, 0.8812, 0.7654], ["O", 0.9436, 0.115, 0.0108], ["Al", 0.7423, 0.5342, 0.7116], ["O", 0.1425, 0.8782, 0.3407], ["Al", 0.0917, 0.5174, 0.3956], ["O", 0.7288, 0.0646, 0.8809], ["O", 0.6259, 0.7528, 0.9459], ["O", 0.5035, 0.9788, 0.944], ["Al", 0.5906, 0.7871, 0.689], ["O", 0.4461, 0.8119, 0.7587], ["Al", 0.1939, 0.7493, 0.002], ["O", 0.6049, 0.9694, 0.3309], ["Al", 0.6357, 0.0761, 0.2181], ["O", 0.4653, 0.3784, 0.039], ["Al", 0.4454, 0.9658, 0.7977], ["Al", 0.2992, 0.8944, 0.3324], ["O", 0.1231, 0.3594, 0.4155], ["O", 0.5438, 0.0299, 0.6981], ["O", 0.3657, 0.7548, 0.3619], ["O", 0.2189, 0.5476, 0.3009], ["Al", 0.1238, 0.9864, 0.4663], ["Al", 0.3571, 0.1215, 0.4888], ["O", 0.9278, 0.2317, 0.3504], ["O", 0.3036, 0.0385, 0.8126], ["O", 0.6984, 0.2783, 0.9861], ["O", 0.5445, 0.1938, 0.1768], ["O", 0.5057, 0.2325, 0.8156], ["Al", 0.5243, 0.189, 0.6514], ["Ta", 0.5236, 0.2414, 0.9768], ["O", 0.8761, 0.5877, 0.6751], ["O", 0.1197, 0.1614, 0.7466], ["O", 0.0923, 0.1602, 0.2247], ["Al", 0.3141, 0.6559, 0.2481], ["O", 0.5886, 0.7289, 0.295], ["O", 0.2141, 0.7454, 0.1617], ["Al", 0.072, 0.8236, 0.2058], ["Al", 0.4254, 0.2811, 0.2471], ["Al", 0.2762, 0.2039, 0.7653], ["O", 0.744, 0.743, 0.1466], ["O", 0.7844, 0.123, 0.2352], ["O", 0.964, 0.0055, 0.4154], ["O", 0.2222, 0.6783, 0.8678], ["O", 0.513, 0.1128, 0.4967], ["O", 0.8941, 0.0325, 0.7033], ["O", 0.2738, 0.3292, 0.2107], ["Al", 0.8839, 0.7268, 0.0658], ["Al", 0.6799, 0.8501, 0.248], ["O", 0.0289, 0.4711, 0.2415], ["Al", 0.7733, 0.2899, 0.5707], ["Al", 0.962, 0.1779, 0.7248], ["O", 0.0574, 0.733, 0.7008], ["O", 0.9602, 0.7114, 0.2105], ["O", 0.846, 0.8653, 0.9783], ["Ta", 0.6776, 0.9071, 0.9488], ["O", 0.1031, 0.4758, 0.8152], ["O", 0.7143, 0.4333, 0.5954], ["O", 0.7967, 0.8284, 0.3598], ["O", 0.9056, 0.8182, 0.5768], ["O", 0.9836, 0.9551, 0.1707], ["O", 0.9597, 0.6248, 0.4252], ["O", 0.658, 0.9548, 0.119], ["O", 0.633, 0.5377, 0.057], ["Al", 0.9875, 0.9518, 0.9994], ["Al", 0.9509, 0.0818, 0.2721], ["Al", 0.8902, 0.5009, 0.1858], ["Al", 0.9835, 0.8866, 0.6989], ["O", 0.7173, 0.3097, 0.4165], ["O", 0.0998, 0.3318, 0.0459], ["O", 0.8103, 0.3693, 0.1572], ["O", 0.3085, 0.851, 0.9696], ["O", 0.7311, 0.9907, 0.5455], ["O", 0.4361, 0.605, 0.1665], ["O", 0.508, 0.3902, 0.3207], ["Al", 0.5881, 0.9796, 0.489], ["Al", 0.0802, 0.1785, 0.0691], ["O", 0.3843, 0.1575, 0.0252], ["O", 0.6919, 0.1909, 0.6563], ["Al", 0.7244, 0.0362, 0.7073], ["Al", 0.9616, 0.6651, 0.5795], ["Al", 0.0244, 0.2513, 0.4681], ["Al", 0.1777, 0.4035, 0.9299], ["Ta", 0.1557, 0.5949, 0.715], ["Ta", 0.3279, 0.0006, 0.0398], ["O", 0.3181, 0.6068, 0.6831], ["O", 0.3451, 0.1937, 0.3531]]}, "structure_after_r2scan": {"lattice_angstrom": [[11.316, 0.347, 0.109], [0.347, 11.497, -0.048], [0.109, -0.048, 11.069]], "sites_fractional": [["O", 0.1156, 0.9466, 0.6226], ["Al", 0.514, 0.7212, 0.4211], ["O", 0.3439, 0.1854, 0.6274], ["O", 0.4575, 0.5966, 0.9093], ["Al", 0.6152, 0.6072, 0.9061], ["O", 0.8726, 0.2543, 0.8272], ["Al", 0.8093, 0.1712, 0.9333], ["O", 0.1153, 0.5613, 0.5626], ["O", 0.5623, 0.8219, 0.5317], ["Al", 0.8724, 0.6873, 0.3251], ["O", 0.3004, 0.9816, 0.4659], ["O", 0.3487, 0.962, 0.2], ["O", 0.5375, 0.5823, 0.4763], ["Ta", 0.5668, 0.4205, 0.4735], ["O", 0.1695, 0.0525, 0.0189], ["O", 0.0543, 0.8049, 0.0306], ["O", 0.0509, 0.9367, 0.8452], ["O", 0.495, 0.3401, 0.589], ["Al", 0.7246, 0.4131, 0.0094], ["Al", 0.7899, 0.2791, 0.2774], ["O", 0.1295, 0.1465, 0.4537], ["O", 0.9177, 0.2542, 0.5904], ["O", 0.794, 0.5674, 0.2696], ["O", 0.2401, 0.4965, 0.0372], ["O", 0.2781, 0.305, 0.861], ["Al", 0.3979, 0.521, 0.0342], ["Al", 0.3783, 0.6882, 0.8076], ["O", 0.903, 0.5826, 0.0377], ["Al", 0.185, 0.2381, 0.3178], ["Al", 0.181, 0.4571, 0.1813], ["O", 0.6285, 0.6414, 0.7378], ["Al", 0.1574, 0.0065, 0.7633], ["O", 0.7155, 0.4806, 0.865], ["Al", 0.8523, 0.9166, 0.4742], ["Al", 0.6749, 0.633, 0.1828], ["O", 0.692, 0.8785, 0.7648], ["O", 0.9394, 0.1123, 0.0081], ["Al", 0.7438, 0.5274, 0.7129], ["O", 0.1479, 0.8869, 0.3441], ["Al", 0.089, 0.5169, 0.4031], ["O", 0.7231, 0.0589, 0.8788], ["O", 0.6315, 0.7536, 0.9517], ["O", 0.5019, 0.9813, 0.9403], ["Al", 0.597, 0.7837, 0.6879], ["O", 0.4514, 0.8128, 0.7574], ["Al", 0.2036, 0.7605, 0.0048], ["O", 0.6083, 0.9705, 0.3357], ["Al", 0.6358, 0.0788, 0.2249], ["O", 0.4688, 0.381, 0.0214], ["Al", 0.4473, 0.965, 0.7916], ["Al", 0.3036, 0.8956, 0.3352], ["O", 0.1121, 0.3596, 0.42], ["O", 0.5395, 0.0229, 0.6815], ["O", 0.3692, 0.7553, 0.3648], ["O", 0.2144, 0.5549, 0.3099], ["Al", 0.121, 0.9919, 0.4679], ["Al", 0.3562, 0.1193, 0.4854], ["O", 0.9207, 0.2381, 0.348], ["O", 0.3028, 0.0377, 0.8036], ["O", 0.6861, 0.2638, 0.9925], ["O", 0.5383, 0.1937, 0.1809], ["O", 0.5029, 0.2167, 0.813], ["Al", 0.5173, 0.189, 0.6459], ["Ta", 0.5114, 0.2324, 0.9755], ["O", 0.8698, 0.5871, 0.6725], ["O", 0.1115, 0.1566, 0.7448], ["O", 0.0869, 0.1622, 0.2194], ["Al", 0.3099, 0.6577, 0.2574], ["O", 0.5941, 0.731, 0.2838], ["O", 0.2191, 0.7525, 0.1658], ["Al", 0.0773, 0.8347, 0.2108], ["Al", 0.4154, 0.2763, 0.2553], ["Al", 0.2645, 0.1977, 0.7607], ["O", 0.7616, 0.7524, 0.1451], ["O", 0.7808, 0.1297, 0.235], ["O", 0.959, 0.0078, 0.4162], ["O", 0.2325, 0.6814, 0.8731], ["O", 0.5119, 0.1186, 0.4881], ["O", 0.8929, 0.0297, 0.7034], ["O", 0.2667, 0.3304, 0.2129], ["Al", 0.9066, 0.733, 0.0677], ["Al", 0.6845, 0.8526, 0.2503], ["O", 0.0341, 0.4724, 0.2385], ["Al", 0.7624, 0.2845, 0.5726], ["Al", 0.9537, 0.1717, 0.7238], ["O", 0.0518, 0.7306, 0.716], ["O", 0.9763, 0.7262, 0.2189], ["O", 0.8522, 0.8683, 0.9753], ["Ta", 0.6831, 0.9022, 0.95], ["O", 0.1171, 0.4823, 0.813], ["O", 0.7073, 0.4275, 0.6017], ["O", 0.7983, 0.8229, 0.3639], ["O", 0.9165, 0.819, 0.5767], ["O", 0.9853, 0.963, 0.1721], ["O", 0.9601, 0.6195, 0.433], ["O", 0.6606, 0.9595, 0.1201], ["O", 0.6414, 0.5413, 0.0644], ["Al", 0.9864, 0.9539, 0.0003], ["Al", 0.9493, 0.0876, 0.2733], ["Al", 0.9034, 0.4941, 0.1632], ["Al", 0.9886, 0.886, 0.7012], ["O", 0.7073, 0.3135, 0.4139], ["O", 0.084, 0.3239, 0.029], ["O", 0.8121, 0.3715, 0.1452], ["O", 0.3135, 0.8559, 0.9673], ["O", 0.731, 0.9846, 0.5465], ["O", 0.4172, 0.5924, 0.1667], ["O", 0.4871, 0.3823, 0.3342], ["Al", 0.5854, 0.9797, 0.5001], ["Al", 0.0738, 0.1785, 0.061], ["O", 0.3764, 0.1593, 0.0344], ["O", 0.6842, 0.1839, 0.6522], ["Al", 0.7246, 0.0323, 0.7059], ["Al", 0.9631, 0.6643, 0.5892], ["Al", 0.0143, 0.2566, 0.4679], ["Al", 0.1735, 0.3967, 0.9304], ["Ta", 0.167, 0.6012, 0.7196], ["Ta", 0.3311, 0.0018, 0.04], ["O", 0.3279, 0.6148, 0.6805], ["O", 0.3326, 0.1866, 0.3491]]}, "run_times": ["r²SCAN and HSE06 on the channel's crystal in our DFT code (8 atoms): 296 s on 16 vCPUs (Intel Xeon).", "melt and quench of the insulator on the channel with PET-MAD, 10 runs (292 atoms): 1,198 to 2,751 s each on 16 vCPUs (AMD EPYC).", "r²SCAN relaxation of the stack in our DFT code, 10 runs (292 atoms): 301 to 688 s each on 16 vCPUs (AMD EPYC, Intel Xeon).", "melt, quench and vibrations of the glass with PET-MAD, on its energy's gradient, 6 runs (120 atoms): 2,343 to 4,882 s each on 4 vCPUs (AMD EPYC, Intel Xeon).", "r²SCAN relaxation of the glass in our DFT code, 6 runs (120 atoms): 90 to 386 s each on 16 vCPUs (AMD EPYC, Intel Xeon).", "levels of the glass in our DFT code, once with HSE06 and twice with dielectric-dependent PBE0, 6 runs (120 atoms): 142 to 368 s each on 16 vCPUs (AMD EPYC)."]}